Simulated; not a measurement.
{"material": "amorphous B₅₄Si₄₆ at 2.346 g/cm³", "family": "covalent amorphous films", "design": {"base": "B", "second": "Si", "second_percent": 46, "third": null, "third_percent": 0, "fourth": null, "fourth_percent": 0, "packing": 99}, "nominal_atomic_percent": {"B": 54.0, "Si": 46.0}, "method": "Learned potentials (NEPs) cooled 6 melts of about 100 atoms (starting temperature 2200 to 2600 K) at 4.9 to 22 K/ps, at the design's density. Of several coolings of each, the amorphous one of lowest energy was annealed by the learned potential PET-MAD. The amorphous ones were 6 from NEP89. r²SCAN+rVV10 then relaxed each glass's atoms at 0 K. Springs hindered gas molecules from forming while it was hot, and where there is Si they also hinder any O from bonding to C or H. The density is an input. So fast a quench leaves far more dangling bonds than a real film has, and the composition may really crystallise or unmix. VASP then calculated the cells in r²SCAN+rVV10 at one k-point, without spin. A cell counts as relaxed if no force is over 0.15 eV/Å. A learned potential proposes how the ions follow a strain or a field, and directions in which it slides are pinned. That can leave one cell's modulus a fifth too high. The moduli are Voigt's averages, an upper bound. Neighbours are counted within 0.4 Å of the sum of their covalent radii but not across four-membered rings, and their means are over the atoms other than hydrogen. The mean bond length averages each kind of bond's median, and leaves out bonds to hydrogen. The formation energy is from the elements' crystals and molecules, whose runs had their own cutoff and k-meshes, with no correction. The electrons' responses are plain r²SCAN's. The spectrum is of independent electrons on a finer mesh, with the empty bands raised by HSE06's shift. The index is at 633 nm, from ε∞ in a finite field, with that spectrum's dispersion. A defect's absorption can pull a cell's index below √ε∞.", "check_against_measurements": {"summary": "Against measurements on deposited films, at their measured densities, this method's mean error, and its root-mean-square error in a change, were: Young's modulus 15% high and 31% (9 cases, and 4 with no value); index 31% high and 76% (10 cases, and 7 with no value); dielectric constant κ 4% low and 23% (13 cases, and 1 with no value). Over amorphous materials of all sorts, they were 1% high and 2% for 50 bond lengths, and 1% high and 13% for 53 coordination numbers. The index did no better than predicting no change. No formation energy or thermal conductivity was compared.", "properties": {"Young's modulus": {"bar": "missed, with an error in a change of 31%, against a bar of 22% and 143% for predicting no change", "least_change_taken_as_resolved": "37%"}, "dielectric constant κ": {"bar": "missed, with an error in a change of 23%, against a bar of 15% and 40% for predicting no change", "least_change_taken_as_resolved": "27%"}, "mean bond length": {"bar": "missed, with an error in a change of 2.7% among films, against a bar of 2% and 22% for predicting no change", "least_change_taken_as_resolved": "4%"}, "mean coordination number": {"bar": "missed, with an error in a change of 13% (15% among films), against a bar of 10% and 69% for predicting no change", "least_change_taken_as_resolved": "17%"}}, "failed": {"refractive index": "an error in a change of 76%, against a bar of 3.5% and 18% for predicting no change"}}, "caution": "Some of these results are doubtful; see the notes after them.", "density_g_per_cm3": {"mean": 2.346, "standard_error": 0.0, "cells": 6}, "youngs_modulus_gpa": {"mean": 165.37, "standard_error": 3.683, "cells": 6}, "mean_coordination": {"mean": 4.913, "standard_error": 0.024, "cells": 6}, "mean_bond_length_angstrom": {"mean": 2.027, "standard_error": 0.002, "cells": 6}, "formation_energy_ev_per_atom": {"mean": 0.309, "standard_error": 0.007, "cells": 6}, "pressure_gpa": {"mean": -3.43, "standard_error": 0.6, "cells": 6}, "reuss_lower_bound_on_youngs_modulus_gpa": 159.252, "neighbours": {"B": {"B": {"number": 3.623, "median_distance_angstrom": 1.792}, "Si": {"number": 1.784, "median_distance_angstrom": 2.077}}, "Si": {"B": {"number": 2.094, "median_distance_angstrom": 2.077}, "Si": {"number": 2.239, "median_distance_angstrom": 2.381}}}, "notes_on_the_results": {"remarks": ["Cell 2 gave no response to a field. Its ε∞ was very uneven or far too large, as a level in the gap can make it, and is left out.", "Cell 3 gave no response to a field. Its gap in r²SCAN is under 0.25 eV, which is too narrow for a finite field.", "Cell 4 gave no response to a field. The electrons didn't reach self-consistency.", "Cell 1's response to a field is kept, but is doubtful. Its gap in r²SCAN is under 0.25 eV on the spectrum's finer mesh, and defect levels often inflate such a cell's ε∞, which here is 15.7.", "HSE06's highest filled and lowest empty levels at Γ, which may be a defect's, lie 0.70, 0.30, 0.24, 0.41 eV apart in the cells. It puts the six levels on each side of the gap 0.34 eV further apart, on average, than r²SCAN does."]}, "run_times": ["melt and quenches on learned NEPs in LAMMPS, and an anneal on PET-MAD-S 1.6, 6 runs (100 atoms): 3,920 to 4,036 s each on 4 vCPUs (AMD EPYC).", "r²SCAN+rVV10 relaxation in VASP, 6 runs (100 atoms): 272 to 557 s each on 16 vCPUs (AMD EPYC, Intel Xeon).", "r²SCAN response to a field in VASP, 2 runs (100 atoms): 1,123 to 1,375 s each on 16 vCPUs (AMD EPYC).", "r²SCAN+rVV10 force constants in VASP, 2 runs (100 atoms): 297 to 467 s each on 16 vCPUs (AMD EPYC, Intel Xeon).", "r²SCAN+rVV10 elastic constants in VASP, 6 runs (100 atoms): 546 to 952 s each on 16 vCPUs (AMD EPYC, Intel Xeon).", "HSE06 levels in VASP, 4 runs (100 atoms): 41 to 59 s each on 16 vCPUs (AMD EPYC, Intel Xeon).", "r²SCAN optical spectrum in VASP, 4 runs (100 atoms): 117 to 233 s each on 16 vCPUs (AMD EPYC, Intel Xeon).", "r²SCAN response to a field in VASP, with no result, 2 runs: 50 to 1,450 s each on 16 vCPUs (AMD EPYC)."]}